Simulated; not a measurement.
{"formula": "CaNF", "space_group": "C2/m", "property": "refractive index and optical absorption", "method": {"name": "r²SCAN by independent particles, moved to HSE06's gap, without excitons, local fields, phonons or spin–orbit coupling", "program": "dft", "known_error": "We have no test on magnets, and in our tests on 54 other crystals with direct gaps over 1.2 eV, it missed the refractive index measured below the gap by 3% on average."}, "notes": ["The onsets share the error of HSE06's gap. We have no test on such magnets, and in our tests on 44 magnetic insulators of 3d metals HSE06 missed the measured gap by 0.7 eV on average.", "The remaining notes are on the crystal's structure and ground state.", "Where the moments lie on non-metals, the gap in r²SCAN can be far narrower than a hybrid functional's.", "r²SCAN can choose the wrong magnetic order, or give one to a crystal that really has none."], "caution": "Some of these results are doubtful; see the notes after them.", "structure": {"cell": {"a": 6.088, "b": 4.314, "c": 6.21, "beta": 91.29}, "sites": [["Ca", "4i", 0.1805, 0, 0.7526], ["N", "4g", 0, 0.3532, 0], ["F", "4i", 0.1918, 0, 0.3774]], "relaxed_in": "r²SCAN", "starting_structure": "a calculated one from the Alexandria database"}, "values": {"refractive_index_at_long_wavelengths": 1.82, "electronic_permittivity": 3.33, "refractive_index_at_589_nm": 2.04, "refractive_index_at_589_nm_by_polarisation": {"along c": 1.7, "along b": 2.15, "perpendicular to the bc plane": 2.21}, "birefringence_at_long_wavelengths": 0.261, "birefringence_at_589_nm": 0.512, "abbe_number": null, "onset_of_direct_absorption_at_1_per_μm_eV": 2.22, "onset_above_band_gap_eV": 0.21, "onset_of_direct_absorption_at_10_per_μm_eV": 2.75, "direct_absorption_at_589_nm_per_μm": 0, "efficiency_of_an_ideal_solar_cell_0.5_μm_thick_by_direct_absorption_percent": 16.2}, "ground_state": {"method": "r²SCAN", "program": "dft", "energy_above_hull_meV_per_atom": 68, "magnetic_order": "antiferromagnetic"}, "notes_on_the_results": {"notes": ["Every transition is moved up by 1.22 eV, which makes the least direct gap 2.16 eV, as in HSE06. The band gap in HSE06 is 2.01 eV, and without phonons nothing is absorbed between the two.", "The transition across r²SCAN's least direct gap is forbidden or nearly so: its Kane energy 2|p|²/m is under 0.01 eV. No transition at that point up to 3.0 eV higher has a mean Kane energy of 1 eV.", "Some polarisation reaches 1 per μm at 2.21 eV, and at 2.34 eV all of them do, a spread of 0.14 eV. The first polarisation lies along b and the last at 3° from c, 90° apart.", "Up to 9 eV, the mean ε₂, smoothed by 0.1 eV, has peaks of 3.6 at 2.9 eV, 0.33 at 4.9 eV, 1.8 at 6.5 eV and 4.2 at 8.0 eV.", "The mean index rises by 0.1524 from 656 to 486 nm, for an Abbe number of 6.8, which doesn't count, since the crystal absorbs at or near those wavelengths.", "Sunlight (AM1.5G) offers 14.3 mA/cm² above the band gap of 2.01 eV, of which a film 500 nm thick on a mirror, with no reflection at its front, absorbs 10.3 by direct transitions. With only the radiative loss of a perfect absorber with that gap, a film's efficiency would be 16.2%. That is as uncertain as the absorption near the edge.", "The shift exceeds the gap that it corrects, so the strength of the absorption near the edge is uncertain. Where that absorption is strong, the index is uncertain too, even at long wavelengths. In a magnet one shift for all transitions is crude, and those within an ion's own shell, which colour many such crystals, are missing. Local fields, which are strong in a molecule or a molecular ion, would lower the index most along its bonds, and can halve the birefringence."]}, "run_times": {"this_property": ["HSE06 single point with band energies (12 atoms, 48 k-points, bands at 3 k-points, spin-polarised): 20 s on 16 vCPUs (AMD EPYC).", "r²SCAN single point with independent-particle optics (12 atoms, 243 k-points, 100 bands, k·p interpolation between the k-points, spin-polarised): 31 s on 16 vCPUs (AMD EPYC).", "r²SCAN single point with independent-particle optics (12 atoms, 243 k-points, 1 k-point for the optics, 36 empty bands, spin-polarised): 21 s on 16 vCPUs (Intel Xeon).", "Together these used 19 vCPU-minutes."]}}